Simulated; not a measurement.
{"formula": "KLiPaS3", "space_group": "Cmcm", "property": "orbital make-up of the electronic states", "method": {"name": "r²SCAN, with Löwdin's projections of the states", "program": "our DFT code", "known_error": "In our tests on 61 crystals, our DFT code and VASP agreed within 0.05 eV on a centre and 1 point on a share nine times in ten, but another choice of orbitals often changes a share by 10 to 60% of itself, and typically moves a centre by 0.1 eV, or by 0.3 for an early metal's d and 0.7 for a metal's p."}, "notes": ["Our DFT code projects the states on free atoms' orbitals, made orthogonal by Löwdin's method, and our own script averages over energy, so counts and shares are approximate.", "A shell's centre is the mean energy of the middle 80% of its filled states, over all its element's atoms, and its marks are the means around their 10% and 90% points. Its count includes its share of the bonds, so a formally empty shell has one too.", "Energies are from the valence-band top, and states are counted down to −12 eV, or −17 for K 3p, Pa 6d and S 3p. A shell may have gaps between its marks, so its centre is a mean and needn't be a level. Weight in a distant band can pull a mark far out, and the centre too.", "In reality the 5f states of Pa are much changed by spin–orbit coupling and by correlation, which are left out, so their figures are only a rough guide.", "The shares of the highest filled and the lowest empty state are means over any states that are degenerate with them. Those within 0.3 eV can differ, since a flatter band nearby can outweigh that state.", "The rest of the states lies in shells that aren't named, such as most elements' outer s, or in no orbital, as between the atoms. Most metals' empty p shells aren't projected on, so their neighbours' counts and shares take in part of that weight.", "The d shell of Pa is wide enough to take in part of the neighbours' states, so its weight in the filled states can be too high.", "The remaining notes are on the crystal's structure and ground state.", "Few compounds of Pa have been made, so a missing competing phase is likelier than usual.", "A partly filled 5f shell has several states in r²SCAN, and a calculation can end in one that is up to 0.1 eV per atom above the lowest, with another gap and another ranking of the magnetic orders.", "r²SCAN puts the filled 5f levels of protactinium too high and the empty ones too low, so the real gap may be much wider than r²SCAN's.", "With spin–orbit coupling a gap in r²SCAN is usually too narrow, so it needn't be nearer the real one than the gap without.", "r²SCAN can choose the wrong magnetic order, or give one to a crystal that really has none."], "caution": "The crystal's structure or ground state is in some doubt; see the notes after the results.", "structure": {"cell": {"a": 4.131, "b": 13.732, "c": 10.638}, "sites": [["K", "4c", 0, 0.2599, 0.25], ["Li", "4c", 0, 0.5358, 0.25], ["Pa", "4a", 0, 0, 0], ["S", "4c", 0, 0.9429, 0.25], ["S", "8f", 0, 0.3759, 0.5571]], "relaxed_in": "r²SCAN", "starting_structure": "a calculated one from the Open Quantum Materials Database"}, "values": {"filled_shells": {"K 3p": {"electrons_per_atom": 6.0, "centre_eV": -14.78, "lower_mark_eV": -14.9, "upper_mark_eV": -14.7}, "Pa 6d": {"electrons_per_atom": 2.4, "centre_eV": null, "lower_mark_eV": null, "upper_mark_eV": -3.2}, "Pa 5f": {"electrons_per_atom": 1.8, "centre_eV": -1.25, "lower_mark_eV": -3.4, "upper_mark_eV": 0.0}, "S 3p": {"electrons_per_atom": 4.8, "centre_eV": -3.41, "lower_mark_eV": -4.5, "upper_mark_eV": -2.5}}, "shares_within_0.3_eV_of_the_valence_band_top_percent": {"Pa 5f": 98, "S 3p": 1, "the rest": 1}, "shares_within_0.3_eV_of_the_conduction_band_bottom_percent": {"Pa 5f": 83, "Pa 6d": 8, "S 3p": 4, "the rest": 6}, "shares_of_the_highest_filled_state_percent": {"Pa 5f": 99, "S 3p": 1}, "shares_of_the_lowest_empty_state_percent": {"Pa 5f": 80, "Pa 6d": 12, "S 3p": 3, "the rest": 6}}, "ground_state": {"method": "r²SCAN", "program": "our DFT code", "energy_above_hull_meV_per_atom": 0, "magnetic_order": "antiferromagnetic"}, "notes_on_the_results": {"notes": ["Part of Pa 6d lies far down, among the s bands, which pull its lower mark down to −13.2 eV, and can pull its centre too, which comes out at −5.45 eV, so neither is given as a value.", "The highest energy at which K 3p holds most of the states is −14.71 eV, and the next band begins 0.85 eV above that.", "The remaining notes are on the crystal's structure and ground state.", "The ground state's moments on protactinium are the spins alone, without the orbital moments that spin–orbit coupling brings. The real moments on protactinium, and their order, may be quite different, or they may vanish."]}, "run_times": {"this_property": ["Our DFT code, r²SCAN single point with density of states (24 atoms, 60 k-points, 336-point k-mesh for the density of states, spin-polarised): 2.4 min on 16 vCPUs (Intel Xeon)."]}}